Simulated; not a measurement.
{"formula": "Sc6Fe2Te", "space_group": "Immm", "property": "relaxed structure and formation energy", "method": {"name": "r²SCAN", "program": "dft", "known_error": "On magnetic metals in our tests, it missed measured formation enthalpies by 0.08 eV per atom and volumes by 2% on average. Its competing phases and elements may have used any of our builds. Put on one zero, their energies agreed within 0.13 meV per atom in nine of ten, but about one magnetic run in fifty ended in another state."}, "notes": ["A learned potential took the relaxation's first steps, and DFT finished it. No distortion of lower symmetry was looked for, except any that an order of spins or orbitals brings, so the crystal may be unstable against one.", "The values with spin–orbit coupling rest on a further run, with no atom moved and the spins started along c. All the others leave it out.", "The hull is built from a list of measured and predicted phases of these elements, in the same method. Most of those were relaxed by a learned potential and then loosely by DFT, which in a few left the potential's cell as it was.", "In our tests the cohesive energies of 22 transition metals missed by 0.4 eV per atom on average, and a compound carries its elements' errors in proportion.", "The states at the Fermi level are averaged over about 0.1 eV.", "A label such as Sc1 counts that element's sites, in the structure's order.", "Our list of phases has no other structure of this formula, so none was compared.", "r²SCAN can give a metal moments that are too large, or that the real one lacks, and can choose the wrong order."], "values": {"formation_energy_eV_per_atom": -0.244, "energy_above_hull_meV_per_atom": 123, "cohesive_energy_eV_per_atom": 4.22, "band_gap_eV": 0.0, "states_at_fermi_level_per_eV_per_atom": 0.8, "unenhanced_sommerfeld_coefficient_mJ_per_K2_per_mol_of_atoms": 1.89, "density_g_per_cm3": 4.45, "volume_Å3_per_atom": 21.12, "magnetic_order": "ferromagnetic", "kind_of_order_is_decided_in_this_method": true, "net_moment_μB_per_formula_unit": 1.13, "formation_energy_with_spin_orbit_eV_per_atom": -0.242, "band_gap_with_spin_orbit_eV": 0.0, "states_at_fermi_level_with_spin_orbit_per_eV_per_atom": 0.81, "dimensions_of_bonding": 3, "is_polar": false, "nearest_neighbours_Å": {"Fe–Fe": 2.15, "Sc–Fe": 2.62, "Sc–Te": 2.98}, "neighbours": {"Sc1": "3 Fe (1 at 2.62 and 2 at 2.74 Å), 9 Sc at 3.14 to 3.48 Å and 1 Te at 3.24 Å", "Sc2": "2 Fe at 2.66 and 2.87 Å, 2 Te at 2.98 and 3.12 Å and 8 Sc at 3.14 to 3.42 Å", "Sc3": "3 Fe (2 at 2.80 and 1 at 3.05 Å), 2 Te at 3.02 and 3.44 Å and 9 Sc at 3.28 to 3.41 Å", "Fe1": "1 Fe at 2.24 Å, 8 Sc (2 at 2.66, 4 at 2.74 and 2 at 3.05 Å) and 1 Te at 3.33 Å", "Fe2": "1 Fe at 2.15 Å and 8 Sc (2 at 2.62, 4 at 2.80 and 2 at 2.87 Å)", "Te1": "8 Sc (4 at 2.98 and 4 at 3.02 Å) and 2 Fe at 3.33 Å [TeSc₈ cube]", "Te2": "12 Sc (4 at 3.12, 4 at 3.24 and 4 at 3.44 Å) [TeSc₁₂ icosahedron]"}, "lowest_mixture_of_other_formulas": [{"formula": "Sc6FeTe2", "space_group": "P-62m", "share_of_atoms": 0.5, "formation_energy_eV_per_atom": -0.653, "structure_is_from": "the Materials Project"}, {"formula": "ScFe2", "space_group": "Fd-3m", "share_of_atoms": 0.25, "formation_energy_eV_per_atom": -0.164, "structure_is_from": "the Materials Project"}, {"formula": "Sc", "share_of_atoms": 0.25}], "energy_above_that_mixture_meV_per_atom": 123}, "structure": {"cell": {"a": 8.897, "b": 9.06, "c": 9.431}, "sites": [["Sc", "8l", 0, 0.1987, 0.1844], ["Sc", "8m", 0.2828, 0, 0.24], ["Sc", "8n", 0.3153, 0.2802, 0], ["Fe", "4e", 0.1261, 0, 0], ["Fe", "4i", 0, 0, 0.3862], ["Te", "2b", 0, 0.5, 0.5], ["Te", "2d", 0.5, 0, 0.5]], "relaxed_in": "r²SCAN", "before_relaxation": {"source": "a calculated one from the Alexandria database", "space_group": "Immm", "cell": {"a": 8.731, "b": 8.984, "c": 9.408}, "sites": [["Sc", "8l", 0, 0.1947, 0.188], ["Sc", "8m", 0.2801, 0, 0.2358], ["Sc", "8n", 0.3119, 0.2837, 0], ["Fe", "4e", 0.1258, 0, 0], ["Fe", "4i", 0, 0, 0.3874], ["Te", "2b", 0, 0.5, 0.5], ["Te", "2d", 0.5, 0, 0.5]]}}, "notes_on_the_results": {"notes": ["The formation energy is relative to hcp Sc (ferromagnetic in r²SCAN, unlike the real metal; the moments lower that metal by about 40 meV per Sc atom), ferromagnetic bcc Fe and trigonal Te."]}, "run_times": {"relaxation_and_ground_state": ["The learned potential PET-OMat, first guess at the structure, which DFT may not use (18 atoms): 7 s on 4 vCPUs (AMD EPYC).", "r²SCAN single point, 2 runs (18 atoms): 25 s (108 k-points, light settings) and 27 s (3×3×3 k-mesh, spin-polarised) on 4 vCPUs (Intel Xeon).", "r²SCAN single point, 32 runs (spin-polarised): from 21 s (18 atoms, 108 k-points, light settings) to 7.0 min (36 atoms, 96 k-points, light settings) on 16 vCPUs, summing to 49 min.", "r²SCAN relaxation, 7 runs: from 19 s (18 atoms, 96 k-points, 6 steps) to 2.6 min (36 atoms, 63 k-points, spin-polarised, 7 steps) on 16 vCPUs, summing to 12 min.", "r²SCAN single point, 2 runs (18 atoms, spin-polarised, light settings): 50 s (108 k-points) and 61 s (128 k-points) on 16 vCPUs (Intel Xeon).", "r²SCAN single point with band energies (18 atoms, 256 k-points, bands at 102 k-points, spin-polarised): 1.7 min on 16 vCPUs (Intel Xeon).", "r²SCAN single point with density of states (18 atoms, 4×4×4 k-mesh, 8×8×8 k-mesh for the density of states, spin-polarised): 57 s on 16 vCPUs (Intel Xeon).", "r²SCAN+SOC single point with density of states (18 atoms, 4×4×4 k-mesh, 8×8×8 k-mesh for the density of states): 2.5 min on 16 vCPUs (Intel Xeon).", "Together these used 18 vCPU-hours."]}}